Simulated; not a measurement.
{"formula": "Tb3CuSiSe7", "space_group": "P6_3", "property": "self-trapping of a carrier as a small polaron", "of": {"carrier": "hole"}, "method": {"name": "r²SCAN supercell at one k-point, searched from several distortions in PBEsol, with the carrier's self-interaction avoided by taking its energy from an orbital of the distorted, neutral cell and its forces from a run with a twentieth of it, and corrected for the cell's size", "program": "VASP 6.6.1, with our DFT code for the permittivities, and pydefect 0.10.1 for the correction", "known_error": "In 34 cases in oxides and halides, of which only three were free holes, it agreed with measurement on whether a carrier traps itself."}, "notes": ["Only a few of the crystal's bonds and sites were distorted, so a trap elsewhere isn't ruled out.", "The remaining notes are on the crystal's structure and ground state.", "Tb is calculated as trivalent, with its 4f electrons held in the core, so their moment and levels are left out. Its PAW file is pslibrary's, regenerated with an added f projector that was set by agreement with VASP.", "r²SCAN puts Cu's and Ag's filled d levels too high, so such a compound's gap is typically 0.6 to 1.1 eV too narrow, and can close."], "caution": "Some of these results are doubtful; see the notes after them.", "structure": {"cell": {"a": 10.329, "c": 6.017}, "sites": [["Tb", "6c", 0.1328, 0.3562, 0], ["Cu", "2a", 0, 0, 0.452], ["Si", "2b", "1/3", "2/3", 0.5903], ["Se", "2b", "1/3", "2/3", 0.2162], ["Se", "6c", 0.0985, 0.2595, 0.468], ["Se", "6c", 0.1017, 0.5794, 0.7425]], "relaxed_in": "r²SCAN", "starting_structure": "a calculated one from the Materials Project"}, "values": {"trapping_energy_eV": 0.0}, "ground_state": {"method": "r²SCAN", "program": "our DFT code", "energy_above_hull_meV_per_atom": 0, "magnetic_order_without_4f_moments": "none"}, "notes_on_the_results": {"notes": ["The supercell has 48 atoms, and its images lie 10.3 Å apart. In that cell, at one mean-value k-point, away from Γ, VASP relaxed six starting distortions with PBEsol, in which none bound the hole, and then the likeliest of them with r²SCAN. In r²SCAN, at that k-point, the undistorted cell's highest filled orbital is 56% on Se, 31% on Cu and 13% on Tb, counting only what lies within spheres about the atoms.", "No self-trapped hole was found. Held on a single Cu (one with 3 Se neighbours), it costs 0.00 eV more than a free hole at the valence-band top, and is on the verge of spreading out. So the trapping energy is given as 0, though that cost is within this method's error. A large polaron, wider than the cell, isn't ruled out.", "A starting distortion around a single atom was calculated for Se and Cu, and for no other element. The 4f shell of Tb is frozen, so the hole can't go into it here. If it does in the real crystal, it is trapped more deeply."]}, "run_times": {"this_property": ["Our DFT code, r²SCAN single point (24 atoms, 36 k-points): 37 s on 4 vCPUs (Intel Xeon).", "Our DFT code, r²SCAN DFPT Γ-point phonons, permittivity and Born charges with their ground state (24 atoms, 45 k-points, 288-point k-mesh for the field's response in a reduced basis): 69 min on 16 vCPUs (AMD EPYC).", "pydefect, finite-size charge corrections, 2 runs: 2 to 3 s each on 4 vCPUs (Intel Xeon)."]}}